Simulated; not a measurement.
{"formula": "Ti3Nb2B6", "space_group": "Cmmm", "property": "optical response and colour of a metal", "method": {"name": "r²SCAN", "program": "dft", "known_error": "In our tests on 21 metals, its reflectance near 633 nm missed the measured one by 4 percentage points in the median, but by 19 to 28 in copper, TiN and AuAl₂, and in an earlier test by 38 in VN."}, "notes": ["The spectrum is that of independent particles, without local fields or spin–orbit coupling. The free electrons' damping isn't calculated, but taken as 0.1 eV. The transitions between bands are smeared by 0.1 eV, and their lifetimes, which would smooth peaks and dips, are left out.", "A reflectance is a flat surface's at normal incidence, and the colour is that of its mirror reflection in daylight. They and ε are means over polarisations. The film is free-standing and has that mean ε, and the sunlight is AM1.5G. The sphere is far smaller than the wavelength, and a value for a range is a mean over photon energy.", "The lowest plasmon is taken as the first energy at which ε₁ rises through zero with an ε₂ under 2, or under 5 if that zero is sharp. The strongest peak of energy loss can lie far higher. Over 8 eV ε₁ often grazes zero, so the plasmon can be many eV wide, and another zero could have counted. Its energy hasn't been tested against measurement."], "values": {"unscreened_plasma_energy_of_free_electrons_eV": 4.12, "least_unscreened_plasma_energy_over_polarisations_eV": 3.03, "polarisation_of_plasmon_and_onset": "along a", "lowest_plasmon_eV": 21.89, "interband_onset_eV": null, "reflectance_percent": {"450 nm": 48, "550 nm": 48, "633 nm": 53, "650 nm": 54}, "permittivity_at_633_nm": {"ε1": 3.3, "ε2": 22}, "interband_ε2": {"0.5 eV": 39, "0.75 eV": 29, "1 eV": 23, "1.25 eV": 22, "1.5 eV": 22, "2 eV": 21, "3 eV": 17, "5 eV": 11}, "colour_CIELAB": {"L*": 75, "a*": 4, "b*": 1, "C*": 4}, "sunlight_absorbed_by_an_opaque_piece_percent": 46, "daylight_through_a_10_nm_film_percent": 24, "width_of_hyperbolic_range_eV": 0.0, "absorption_of_a_small_sphere_in_water_um2_per_um3": {"400 to 700 nm": 12, "700 to 1350 nm": 5.2}, "mean_interband_ε2_from_800_to_2500_nm": 26}, "structure": {"cell": {"a": 3.074, "b": 22.52, "c": 3.282}, "sites": [["Ti", "2a", 0, 0, 0], ["Ti", "4j", 0, 0.1951, 0.5], ["Nb", "4i", 0, 0.3852, 0], ["B", "4i", 0, 0.2716, 0], ["B", "4j", 0, 0.0808, 0.5], ["B", "4j", 0, 0.4611, 0.5]], "relaxed_in": "r²SCAN", "starting_structure": "a calculated one from the Open Quantum Materials Database"}, "ground_state": {"method": "r²SCAN", "program": "dft", "energy_above_hull_meV_per_atom": 10, "magnetic_order": "none"}, "notes_on_the_results": {"notes": ["The free electrons' plasma energy is 4.12 eV (5.6 along a, 3.0 along b and 3.3 along c). The plasmon is given for light polarised along a, where the crystal conducts best. That polarisation's ε₁ first rises through zero at 1.52 eV, but with an ε₂ of 19 that is too damped to count as a plasmon. The lowest zero that is sharp, or has little loss, is the plasmon at 21.89 eV.", "For light polarised along a, the ε₂ of the transitions between bands is already over 1 at 0.3 eV, the lowest energy that is looked at, so no onset is given. A clear window, in which it stays under 1 just above the plasmon, is looked for only where the plasmon lies under 5 eV.", "At 633 nm, by axis, ε is −0.59 + 18i along a, 3.0 + 25i along b and 7.5 + 24i along c. Depending on the polarisation, it reflects 53% along a, 55% along b and 52% along c, a contrast of 3 points.", "The absorption of a small sphere of it in water has no strong, clear peak between 0.5 and 5 eV, but rises to 47 μm² per μm³ by 5 eV. The sphere's plasmon needs ε₁ near −3.5 and a small ε₂.", "From 4.13 eV to 5.38 eV, ε₁ is negative for one polarisation and positive for another, and that is the widest of several such stretches. But to count as hyperbolic it has to be larger in size than ε₂ in both, and no such range is 0.05 eV wide. Within that stretch it comes nearest at 4.80 eV, where ε is −0.83 + 10i along a, 1.1 + 10i along b and −3.9 + 13i along c.", "The remaining notes are on the crystal's structure and ground state.", "Another structure of this formula, one from OQMD in space group Cmmm too but with its atoms arranged differently, lies 9 meV per atom below the crystal."]}, "run_times": {"this_property": ["r²SCAN single point with independent-particle optics (11 atoms, 630 k-points, 315-point k-mesh for the optics, 105 bands, k·p interpolation between the k-points): 70 s on 4 vCPUs (AMD EPYC)."]}}